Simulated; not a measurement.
{"formula": "Na2PdRh2Se6", "space_group": "C2/m", "property": "Bader charges", "method": {"name": "r²SCAN, with Bader's analysis of the density", "program": "our DFT code", "known_error": "In our tests on over 100 crystals, our DFT code's and VASP's mean charges of an element differed by 0.01 e in the median, and by about 0.3 e at most, in perchlorates, where our DFT code's match a calculation with all the electrons."}, "notes": ["A Bader charge is not an oxidation state: in a salt it's usually smaller, and in an alloy it also counts how the atoms share the space.", "Our own script averages the atoms' charges, and gives any maximum of the density on a bond between two like atoms of a non-metal or metalloid to those atoms."], "structure": {"cell": {"a": 6.466, "b": 11.231, "c": 7.08, "beta": 107.39}, "sites": [["Na", "4g", 0, 0.163, 0], ["Pd", "2c", 0, 0, 0.5], ["Rh", "4h", 0, 0.3323, 0.5], ["Se", "4i", 0.2726, 0, 0.3075], ["Se", "8j", 0.2295, 0.168, 0.6892]], "relaxed_in": "r²SCAN", "starting_structure": "a calculated one from the Alexandria database"}, "values": {"mean_charges_e": {"Na": 0.86, "Pd": 0.34, "Rh": 0.38, "Se": -0.47}, "mean_basin_volumes_Å3": {"Na": 10.0, "Pd": 15.7, "Rh": 15.6, "Se": 29.5}}, "ground_state": {"method": "r²SCAN", "program": "our DFT code", "energy_above_hull_meV_per_atom": 21, "magnetic_order": "none"}, "notes_on_the_results": {"notes": ["The remaining notes are on the crystal's structure and ground state.", "At its size, the gap in r²SCAN is typically 20 to 40% too narrow, by our tests, and can be under half the real one."]}, "run_times": {"this_property": ["Our DFT code, r²SCAN single point with Bader charges (11 atoms, 160 k-points): 44 s on 4 vCPUs (Intel Xeon)."]}}